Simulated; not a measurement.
{"formula": "Ca3Ir4Ga7", "space_group": "C2/m", "property": "orbital make-up of the electronic states", "method": {"name": "r²SCAN, with Löwdin's projections of the states", "program": "our DFT code", "known_error": "In our tests on 61 crystals, our DFT code and VASP agreed within 0.05 eV on a centre and 1 point on a share nine times in ten, but another choice of orbitals often changes a share by 10 to 60% of itself, and typically moves a centre by 0.1 eV, or by 0.3 for an early metal's d and 0.7 for a metal's p."}, "notes": ["Our DFT code projects the states on free atoms' orbitals, made orthogonal by Löwdin's method, and our own script averages over energy, so counts and shares are approximate.", "A shell's centre is the mean energy of the middle 80% of its filled states, over all its element's atoms, and its marks are the means around their 10% and 90% points. Its count includes its share of the bonds, so a formally empty shell has one too.", "Energies are from the Fermi level, and states are counted down to −12 eV, or −17 for Ga 4s and Ga 4p. A shell may have gaps between its marks, so its centre is a mean and needn't be a level. Weight in a distant band can pull a mark far out, and the centre too.", "Densities of states are of both spins, and are converged to about 5%, except beside narrow peaks and in dips. Those at the Fermi level are averaged over about 0.1 eV, so beside a steep edge they take in its tail.", "The rest of the states lies in shells that aren't named, such as most elements' outer s, or in no orbital, as between the atoms. Most metals' empty p shells aren't projected on, so their neighbours' counts and shares take in part of that weight.", "The empty d shell of Ca is projected on for the shares, and not for the counts.", "The d shell of Ca is wide enough to take in part of the neighbours' states, so its weight at the Fermi level can be too high.", "These states are calculated without spin–orbit coupling, which would split Ir 5d."], "structure": {"cell": {"a": 15.709, "b": 4.26, "c": 9.281, "beta": 124.55}, "sites": [["Ca", "2a", 0, 0, 0], ["Ca", "4i", 0.3068, 0, 0.2985], ["Ir", "4i", 0.1133, 0, 0.8258], ["Ir", "4i", 0.3402, 0, 0.7154], ["Ga", "2c", 0, 0, 0.5], ["Ga", "4i", 0.1633, 0, 0.4252], ["Ga", "4i", 0.3139, 0, 0.9659], ["Ga", "4i", 0.4984, 0, 0.2738]], "relaxed_in": "r²SCAN", "starting_structure": "a calculated one from the Alexandria database"}, "values": {"filled_shells": {"Ir 5d": {"electrons_per_atom": 8.3, "centre_eV": -2.6, "lower_mark_eV": -4.5, "upper_mark_eV": -1.2}, "Ga 4s": {"electrons_per_atom": 1.2, "centre_eV": -6.73, "lower_mark_eV": -9.3, "upper_mark_eV": -2.3}, "Ga 4p": {"electrons_per_atom": 2.2, "centre_eV": -3.48, "lower_mark_eV": -7.5, "upper_mark_eV": -0.6}}, "states_at_the_fermi_level_per_eV_per_atom": 0.39, "mean_states_per_eV_per_atom_in_ranges_from_the_fermi_level": {"−1.5 to 0 eV": 0.46, "−0.3 to 0 eV": 0.41, "0 to 0.3 eV": 0.41, "0 to 1.5 eV": 0.43}, "shares_at_the_fermi_level_percent": {"Ga 4p": 41, "Ir 5d": 33, "Ca 3d": 13, "Ga 4s": 6, "the rest": 7}, "states_at_the_fermi_level_per_eV_per_atom_of_its_element": {"Ca 3d": 0.25, "Ir 5d": 0.45, "Ga 4s": 0.044, "Ga 4p": 0.32}}, "ground_state": {"method": "r²SCAN", "program": "our DFT code", "energy_above_hull_meV_per_atom": 81, "magnetic_order": "none"}, "notes_on_the_results": {"notes": ["Within 1.5 eV of the Fermi level the density of states, per eV and atom and averaged over about 0.1 eV, is highest (0.57) at the lower end of that range. Within 1.5 eV of the Fermi level it is lowest (0.34) at +1.35 eV."]}, "run_times": {"this_property": ["Our DFT code, r²SCAN single point with density of states, 2 runs (14 atoms, 9×9×9 k-mesh, 17×17×17 k-mesh for the density of states): 2.5 to 7.1 min each on 16 vCPUs.", "Of these, the runs added for the analysis of the shells (methods run: r²SCAN) used 1.9 vCPU-hours.", "Of these, the runs added for the analysis of the Fermi level (methods run: r²SCAN) used 40 vCPU-minutes.", "A calculation may also rest on runs that weren't added for it."]}}